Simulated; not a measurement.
{"formula": "Sc6NiTe2", "space_group": "P-62m", "property": "plasma frequency and Fermi velocity", "method": {"name": "r²SCAN", "program": "The DFT code and BoltzTraP2 26.3.1", "known_error": "In our tests on 28 metals, its plasma frequencies missed the measured ones by 13% in the median and were mostly too high, most of all in the magnets Fe and FeSn, at 1.7 and 2.6 times the measured."}, "notes": ["BoltzTraP2 interpolated the bands from 120 irreducible k-points. The sums over the Fermi surface are at 300 K, without spin–orbit coupling. The plasma frequency is Drude's, unscreened. All electrons are taken to have one mean free path λ, which isn't calculated. Correlations that make electrons heavier are left out.", "These are the figures of the magnetic order that is given, and can change much with that order."], "caution": "The crystal's structure or ground state is in some doubt; see the notes after the results.", "structure": {"cell": {"a": 7.749, "c": 3.747}, "sites": [["Sc", "3f", 0.3918, 0, 0], ["Sc", "3g", 0.7632, 0, 0.5], ["Ni", "1a", 0, 0, 0], ["Te", "2d", "1/3", "2/3", 0.5]], "relaxed_in": "r²SCAN", "starting_structure": "a calculated one from the Materials Project"}, "values": {"plasma_frequency_eV": 2.19, "rms_fermi_velocity_1e5_m_per_s": 1.93, "resistivity_times_mean_free_path_1e-16_ohm_m2": 22.1, "lowest_plasma_frequency_eV": 1.44, "highest_plasma_frequency_eV": 3.2, "resistivity_times_mean_free_path_along_best_axis_1e-16_ohm_m2": 11.1, "resistivity_times_mean_free_path_along_worst_axis_1e-16_ohm_m2": 43.6, "spin_polarisation_of_current_percent": 20}, "ground_state": {"method": "r²SCAN", "program": "dft", "energy_above_hull_meV_per_atom": 0, "magnetic_order": "ferromagnetic", "kind_of_order_is_decided_in_this_method": false}, "notes_on_the_results": {"notes": ["The plasma frequency is 1.44 eV in the ab plane and 3.20 along c, with a root mean square of 2.19.", "The resistivity times λ is 43.6 × 10⁻¹⁶ Ω m² in the ab plane and 11.1 along c, with a harmonic mean of 22.1.", "The mean plasma frequency is 1.70 eV for the majority spin and 1.39 eV for the minority spin, which add in squares. In these sums the two spins have 0.41 and 0.65 states per eV and atom, with root-mean-square velocities of 2.40 and 1.57 × 10⁵ m/s. With one relaxation time, the current's spin polarisation is 20%, in favour of the majority spin.", "The remaining notes are on the crystal's structure and ground state.", "The magnetic order is undecided, since the lowest states are too close to rank with confidence. DFT often gives a metal weak moments that the real one lacks, so this one's may not be real."]}, "run_times": {"this_property": ["r²SCAN single point with band energies, 3 runs (9 atoms, 637 k-points, spin-polarised): from 37 s (bands at 120 k-points) to 1.9 min (bands at 320 k-points) on 16 vCPUs, summing to 3.4 min.", "BoltzTraP2, band interpolation and Boltzmann transport, 2 runs (9 atoms, 14 bands): 4 s (49 irreducible k-points) and 4 s (120 irreducible k-points) on 4 vCPUs (AMD EPYC).", "Together these used 54 vCPU-minutes."]}}